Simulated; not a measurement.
{"formula": "K3CeBi2Te6", "space_group": "C2/m", "property": "magnetic ordering temperature, exchange couplings and magnons", "method": {"name": "r²SCAN+rVV10 fit to collinear orders' energies, with a classical Monte Carlo", "program": "The DFT code and UppASD 6.0.2", "known_error": "Our tests had too few crystals with such spins to give its error."}, "notes": ["These values belong to the calculated collinear order, which may well not be the real one, and another order would have others.", "The remaining notes are on the crystal's structure and ground state.", "r²SCAN leaves the 4f electron of trivalent Ce at the Fermi level, which can make an insulator a metal. A partly filled 4f shell has several states in r²SCAN, and a calculation can end in one that is up to 0.1 eV per atom above the lowest.", "The ground state's two gaps alone don't show whether spin–orbit coupling has inverted the bands.", "With spin–orbit coupling a gap in r²SCAN+rVV10 is usually too narrow, unless the bands are inverted, so it needn't be nearer the real one than the gap without.", "r²SCAN+rVV10 can choose the wrong magnetic order, or give one to a crystal that really has none."], "caution": "Some of these results are doubtful; see the notes after them.", "structure": {"cell": {"a": 7.927, "b": 13.732, "c": 8.551, "beta": 108.02}, "sites": [["K", "2a", 0, 0, 0], ["K", "4g", 0, 0.334, 0], ["Ce", "2d", 0, 0.5, 0.5], ["Bi", "4h", 0, 0.1669, 0.5], ["Te", "4i", 0.2333, 0, 0.7162], ["Te", "8j", 0.2415, 0.3306, 0.7162]], "relaxed_in": "r²SCAN+rVV10", "starting_structure": "a calculated one from the Alexandria database"}, "values": {"curie_temperature_K": null}, "ground_state": {"method": "r²SCAN+rVV10", "program": "dft", "energy_above_hull_meV_per_atom": 6, "magnetic_order": "ferromagnetic", "kind_of_order_is_decided_in_this_method": false}, "notes_on_the_results": {"notes": ["Those differ slightly, which adds to the error of any difference between the runs, and can by itself fail a check.", "Because of the f moments of Ce, none of the figures below is given as a value.", "The couplings are from the energies of collinear orders, with the relaxed crystal held. 10 runs were made, in cells of up to 24 atoms, of which 2 are left out, for moments that changed their sizes or directions. The k-meshes have 12 to 18 points.", "They are fitted to E = −Σ J e·e over pairs of unit vectors, so a positive J favours parallel spins. There are 3 couplings, out to 8.6 Å, which take in those of longer bonds. They have as many terms as there are energies, so nothing tests the fit. The spins are Ce 1.0 μB, by the orders' net moments. Spin–orbit coupling is left out, and the functional describes the f moments of Ce badly, so what follows may be far from the truth.", "No coupling reaches 0.01 meV, so its spins are as good as free, and there are no values.", "The remaining notes are on the crystal's structure and ground state.", "The magnetic order is undecided, since the lowest states are too close to rank with confidence.", "Beside the open 4f shell of trivalent Ce, the gap in r²SCAN+rVV10 usually opens at the 4f levels, and one of this size was typically a third of HSE06's in our tests."]}, "run_times": {"this_property": ["r²SCAN+rVV10 single point, 4 runs (24 atoms, spin-polarised): from 37 s to 58 s (both of those: 18 k-points) on 16 vCPUs (Intel Xeon), summing to 2.9 min.", "r²SCAN+rVV10 single point, 6 runs (24 atoms, 12 k-points, spin-polarised): 62 s to 6.6 min each on 16 vCPUs (Intel Xeon), summing to 23 min.", "Together these used 7.0 vCPU-hours."]}}